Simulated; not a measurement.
{"formula": "Cs2AgF4", "space_group": "Cmce", "property": "refractive index and optical absorption", "method": {"name": "r²SCAN by independent particles, moved to HSE06's gap, without excitons, local fields, phonons or spin–orbit coupling", "program": "dft", "known_error": "We have no test on magnets, and in our tests on 54 other crystals with direct gaps over 1.2 eV, it missed the refractive index measured below the gap by 3% on average."}, "notes": ["The onsets share the error of HSE06's gap. We have no test on such magnets, and in our tests on 44 magnetic insulators of 3d metals HSE06 missed the measured gap by 0.7 eV on average.", "Coordinates of k are in the reciprocal axes of the conventional cell.", "The remaining notes are on the crystal's structure and ground state.", "r²SCAN can choose the wrong magnetic order, or give one to a crystal that really has none."], "caution": "Some of these results are doubtful; see the notes after them.", "values": {"refractive_index_at_long_wavelengths": 1.73, "electronic_permittivity": 2.98, "refractive_index_at_589_nm": 1.87, "refractive_index_at_589_nm_by_polarisation": {"along a": 1.67, "along b": 1.97, "along c": 1.97}, "birefringence_at_long_wavelengths": 0.13, "birefringence_at_589_nm": 0.298, "abbe_number": null, "onset_of_direct_absorption_at_1_per_μm_eV": 2.88, "onset_above_band_gap_eV": 0.46, "onset_of_direct_absorption_at_10_per_μm_eV": 2.88, "direct_absorption_at_589_nm_per_μm": 0, "efficiency_of_an_ideal_solar_cell_0.5_μm_thick_by_direct_absorption_percent": 5.0}, "structure": {"cell": {"a": 14.309, "b": 6.45, "c": 6.45}, "sites": [["Cs", "8d", 0.3571, 0, 0], ["Ag", "4a", 0, 0, 0], ["F", "8d", 0.1491, 0, 0], ["F", "8f", 0, 0.2307, 0.2307]], "relaxed_in": "r²SCAN", "starting_structure": "a calculated one from the Materials Project"}, "ground_state": {"method": "r²SCAN", "program": "dft", "energy_above_hull_meV_per_atom": 0, "magnetic_order": "ferromagnetic", "kind_of_order_is_decided_in_this_method": false}, "notes_on_the_results": {"notes": ["Every transition is moved up by 1.57 eV, which makes the least direct gap 2.88 eV, as in HSE06. The band gap in HSE06 is 2.42 eV, and without a phonon or the flip of a spin nothing is absorbed between the two.", "The transition across r²SCAN's least direct gap, at a point near k = (0, 0.2, 0.24), is weak: its Kane energy 2|p|²/m is 0.73 eV, as a mean over polarisations (0.00 along a, 1.1 along b and 1.1 along c). No transition at that point up to 3.0 eV higher has a mean Kane energy of 1 eV. But absorption is strong just above that gap, so the transition across the least direct gap doesn't describe the edge.", "Some polarisation reaches 1 per μm at 2.88 eV, and at 3.89 eV all of them do, a spread of 1.01 eV. By axis, it is first reached at 3.89 eV along a, 2.88 eV along b and 2.88 eV along c.", "Up to 10 eV, the mean ε₂, smoothed, has peaks of 5.5 at 3.0 eV, 1.5 at 5.5 eV and 0.74 at 6.4 eV.", "The mean index rises by 0.2553 from 656 to 486 nm, for an Abbe number of 3.4, which doesn't count, since with the flip of a spin the crystal could absorb some of that light across its band gap.", "Sunlight (AM1.5G) offers 7.2 mA/cm² above the band gap of 2.42 eV, of which a film 500 nm thick on a mirror, with no reflection at its front, absorbs 2.6 by direct transitions. With only the radiative loss of a perfect absorber with that gap, a film's efficiency would be 5.0%. That is as uncertain as the absorption near the edge.", "The shift exceeds the gap that it corrects, so the strength of the absorption near the edge is uncertain. Where that absorption is strong, the index is uncertain too, even at long wavelengths. In a magnet one shift for all transitions is crude, and those within an ion's own shell, which colour many such crystals, are missing.", "The remaining notes are on the crystal's structure and ground state.", "The magnetic order is undecided, since the lowest states are too close to rank with confidence.", "Without a U, the gap in r²SCAN of a compound with moments on an open d shell can be several times too narrow."]}, "run_times": {"this_property": ["HSE06 single point with band energies (14 atoms, 36 k-points, bands at 6 k-points, spin-polarised): 93 s on 16 vCPUs (Intel Xeon).", "r²SCAN single point with independent-particle optics, 2 runs (14 atoms, 128 k-points, spin-polarised): 15 s (1 k-point for the optics, 21 empty bands) and 16 min (57 empty bands) on 16 vCPUs.", "Together these used 4.8 vCPU-hours."]}}